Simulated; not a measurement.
{"material": "amorphous In₉₃Sn₇ oxide", "family": "amorphous oxide semiconductors", "design": {"base": "In", "second": "Sn", "second_percent": 7, "third": null, "third_percent": 0, "fourth": null, "fourth_percent": 0}, "nominal_atomic_percent": {"In": 36.69, "O": 60.55, "Sn": 2.76}, "method": "One cell of this glass, which learned potentials quenched from the melt and DFT then relaxed. One cell's values scatter about the glass's. Springs kept the hot anions from pairing. So fast a quench leaves more disorder than a real glass has, and the composition may really crystallise or unmix. VASP then calculated the cells in r²SCAN+rVV10 at one k-point, without spin. A cell counts as relaxed if no force is over 0.15 eV/Å. A learned potential proposes how the ions follow a strain or a field, and directions in which it slides are pinned. That can leave one cell's modulus a fifth too high. The moduli are Voigt's averages, an upper bound. Neighbours are counted within 1.32 times the cation's usual distance to its three nearest anions, and their means are over the cations. The mean bond length averages each kind of bond's median. The formation energy is from the elements' crystals and molecules, whose runs had their own cutoff and k-meshes, with no correction. The electrons' responses are plain r²SCAN's. The spectrum is of independent electrons on a finer mesh, with the empty bands raised by HSE06's shift. Tauc's line is fitted where α is 30,000 to 200,000 per cm, and no gap is given where it ends well below the cells' lowest transitions. The index is at 633 nm, from ε∞ in a finite field, with that spectrum's dispersion.", "check_against_measurements": {"summary": "Against measurements on dense films and bulk glasses of oxides and oxynitrides, this method's mean error, and its root-mean-square error in a change, were: density 1% low and 5% (45 cases); Young's modulus 18% low and 21% (29 cases); index 1% high and 3% (34 cases); dielectric constant κ 3% low and 37% (76 cases); Tauc gap 13% low and 23% (31 cases, and 1 with no value). Over amorphous materials of all sorts, they were 1% high and 2% for 50 bond lengths, and 1% high and 13% for 53 coordination numbers. No formation energy or thermal conductivity was compared.", "properties": {"density": {"bar": "met", "least_change_taken_as_resolved": "12%"}, "Young's modulus": {"bar": "missed, with an error in a change of 21% (23% among films), against a bar of 11% and 64% for predicting no change", "least_change_taken_as_resolved": "26%"}, "refractive index": {"bar": "missed, with an error in a change of 4.1% among films, against a bar of 3.5% and 19% for predicting no change", "least_change_taken_as_resolved": "7%"}, "dielectric constant κ": {"bar": "missed, with an error in a change of 37% (45% among films), against a bar of 15% and 90% for predicting no change", "least_change_taken_as_resolved": "57%"}, "mean bond length": {"bar": "missed, with an error in a change of 2.7% among films, against a bar of 2% and 22% for predicting no change", "least_change_taken_as_resolved": "4%"}, "mean coordination number": {"bar": "missed, with an error in a change of 13% (15% among films), against a bar of 10% and 69% for predicting no change", "least_change_taken_as_resolved": "17%"}}}, "atoms_in_the_cell": {"In": 36, "O": 60, "Sn": 3}, "density_g_per_cm3": 6.871, "youngs_modulus_gpa": 117.779, "mean_coordination": 5.641, "mean_bond_length_angstrom": 2.148, "formation_energy_ev_per_atom": -1.784, "bulk_modulus_gpa": 113.717, "shear_modulus_gpa": 44.365, "failures": [], "structure_from_the_learned_potential": {"cubic_cell_side_angstrom": 10.975, "positions_angstrom": {"In": [[6.309, 10.013, 0.456], [4.519, 2.417, 10.504], [5.196, 8.716, 3.401], [0.628, 7.05, 0.201], [4.266, 5.902, 0.955], [10.178, 7.029, 8.189], [10.205, 1.907, 7.869], [9.696, 5.695, 2.645], [3.186, 8.976, 0.658], [8.608, 9.082, 2.728], [6.491, 0.938, 3.539], [8.856, 3.302, 4.69], [6.444, 5.482, 5.23], [0.727, 1.521, 4.874], [3.42, 0.946, 2.276], [1.066, 10.133, 7.538], [7.028, 8.267, 6.314], [3.846, 4.081, 3.825], [4.612, 10.613, 8.544], [2.258, 7.003, 3.257], [10.469, 7.784, 5.379], [10.022, 4.369, 10.494], [3.017, 7.594, 6.251], [3.495, 10.801, 5.492], [6.159, 2.514, 6.537], [1.336, 1.316, 10.579], [7.428, 1.884, 9.587], [5.339, 7.459, 8.886], [8.64, 10.733, 6.096], [0.818, 4.742, 5.385], [6.922, 3.983, 1.951], [7.779, 6.978, 0.276], [0.728, 10.098, 2.636], [7.592, 4.808, 8.281], [1.164, 3.606, 2.108], [2.402, 5.405, 8.839]], "O": [[9.072, 8.535, 6.912], [10.261, 5.919, 6.398], [9.446, 7.476, 1.527], [8.437, 4.976, 0.94], [10.515, 2.901, 5.994], [5.331, 5.072, 2.568], [8.373, 0.812, 7.908], [0.915, 2.565, 8.927], [9.025, 3.309, 9.056], [7.704, 4.061, 6.3], [3.076, 8.691, 4.515], [10.629, 0.175, 6.317], [8.724, 6.113, 9.462], [2.695, 5.09, 2.248], [5.242, 10.536, 4.489], [5.91, 9.17, 7.755], [0.284, 6.506, 3.905], [2.742, 6.73, 10.656], [8.1, 2.447, 2.766], [4.633, 9.088, 10.159], [7.568, 1.504, 5.259], [3.126, 9.674, 7.27], [7.624, 10.933, 2.074], [4.881, 2.194, 3.076], [6.228, 3.206, 8.505], [2.087, 4.181, 7.038], [0.932, 8.125, 6.914], [7.709, 9.497, 4.698], [5.699, 7.379, 4.945], [3.143, 1.03, 9.362], [2.177, 0.24, 3.83], [10.791, 2.457, 0.777], [7.935, 5.091, 3.764], [6.344, 2.898, 0.297], [4.522, 1.302, 7.015], [6.618, 6.421, 7.36], [3.989, 7.622, 2.1], [2.76, 2.448, 0.914], [7.86, 9.016, 10.338], [5.793, 0.599, 10.033], [3.552, 3.729, 9.245], [8.787, 0.843, 10.718], [4.645, 10.289, 1.76], [0.426, 5.708, 9.388], [1.419, 8.273, 1.722], [0.081, 0.023, 9.211], [1.99, 1.062, 6.547], [1.993, 10.78, 0.962], [5.099, 3.948, 5.438], [10.554, 0.945, 3.226], [1.975, 3.097, 4.063], [3.682, 6.724, 7.928], [2.715, 5.862, 4.975], [5.871, 6.307, 10.555], [10.078, 10.232, 1.233], [0.183, 5.207, 1.071], [10.73, 8.371, 9.777], [10.327, 9.228, 3.938], [10.527, 3.972, 3.553], [6.778, 8.337, 1.892]], "Sn": [[9.323, 1.221, 1.676], [2.728, 2.449, 7.834], [9.612, 9.979, 10.25]]}}, "structure_relaxed_by_dft": {"cubic_cell_side_angstrom": 10.961, "positions_angstrom": {"In": [[6.3, 10.006, 0.462], [4.512, 2.42, 10.505], [5.189, 8.708, 3.401], [0.611, 7.053, 0.196], [4.256, 5.892, 0.94], [10.168, 7.012, 8.169], [10.199, 1.898, 7.865], [9.694, 5.693, 2.632], [3.185, 8.962, 0.658], [8.603, 9.064, 2.708], [6.485, 0.935, 3.548], [8.848, 3.305, 4.694], [6.424, 5.482, 5.214], [0.723, 1.513, 4.877], [3.412, 0.949, 2.29], [1.062, 10.086, 7.542], [7.011, 8.253, 6.306], [3.841, 4.081, 3.806], [4.602, 10.605, 8.54], [2.257, 6.992, 3.238], [10.459, 7.783, 5.363], [10.029, 4.344, 10.472], [3.07, 7.569, 6.215], [3.479, 10.788, 5.504], [6.143, 2.505, 6.531], [1.331, 1.316, 10.575], [7.412, 1.883, 9.573], [5.346, 7.459, 8.88], [8.627, 10.697, 6.1], [0.816, 4.737, 5.38], [6.914, 3.984, 1.957], [7.772, 6.961, 0.268], [0.729, 10.083, 2.627], [7.585, 4.801, 8.267], [1.161, 3.596, 2.104], [2.404, 5.422, 8.824]], "O": [[9.062, 8.531, 6.908], [10.223, 5.906, 6.372], [9.456, 7.471, 1.495], [8.441, 4.957, 0.936], [10.499, 2.893, 5.997], [5.33, 5.083, 2.57], [8.376, 0.767, 7.93], [0.904, 2.59, 8.941], [9.007, 3.302, 9.034], [7.683, 4.055, 6.289], [3.055, 8.693, 4.49], [10.621, 0.145, 6.302], [8.715, 6.109, 9.447], [2.692, 5.083, 2.217], [5.231, 10.529, 4.502], [5.912, 9.177, 7.745], [0.288, 6.509, 3.89], [2.735, 6.764, 10.625], [8.09, 2.448, 2.779], [4.635, 9.079, 10.149], [7.57, 1.483, 5.273], [3.126, 9.64, 7.274], [7.614, 10.918, 2.08], [4.887, 2.204, 3.061], [6.208, 3.209, 8.498], [2.087, 4.189, 7.03], [0.946, 8.08, 6.9], [7.692, 9.452, 4.679], [5.606, 7.372, 4.985], [3.131, 1.033, 9.359], [2.171, 0.236, 3.838], [10.764, 2.462, 0.771], [7.93, 5.114, 3.762], [6.341, 2.894, 0.308], [4.506, 1.3, 7.008], [6.621, 6.424, 7.35], [3.992, 7.611, 2.09], [2.753, 2.446, 0.923], [7.841, 9.002, 10.323], [5.777, 0.605, 10.033], [3.533, 3.741, 9.266], [8.767, 0.848, 10.707], [4.643, 10.283, 1.77], [0.424, 5.699, 9.372], [1.412, 8.264, 1.715], [0.092, 0.033, 9.201], [1.97, 1.065, 6.567], [1.995, 10.768, 0.964], [5.092, 3.932, 5.42], [10.559, 0.958, 3.202], [1.985, 3.073, 4.048], [3.716, 6.695, 7.9], [2.723, 5.839, 4.95], [5.866, 6.286, 10.54], [10.065, 10.217, 1.216], [0.194, 5.203, 1.067], [10.722, 8.378, 9.737], [10.308, 9.231, 3.931], [10.52, 3.972, 3.559], [6.774, 8.308, 1.891]], "Sn": [[9.304, 1.223, 1.672], [2.714, 2.459, 7.842], [9.587, 9.974, 10.215]]}}, "run_times": ["melt and quench on the learned potential PET-MAD-S 1.6 (with VASP's single points, to correct its pressure), 6 runs (99 to 101 atoms): 2,297 to 10,967 s each on 16 vCPUs (AMD EPYC, Intel Xeon).", "r²SCAN+rVV10 relaxation in VASP, 6 runs (99 to 101 atoms): 787 to 3,609 s each on 16 vCPUs (AMD EPYC, Intel Xeon).", "r²SCAN response to a field in VASP, 4 runs (99 to 101 atoms): 2,724 to 3,618 s each on 16 vCPUs (AMD EPYC).", "r²SCAN+rVV10 force constants in VASP, 4 runs (99 to 101 atoms): 861 to 1,411 s each on 16 vCPUs (AMD EPYC).", "r²SCAN+rVV10 elastic constants in VASP, 6 runs (99 to 101 atoms): 1,351 to 2,676 s each on 16 vCPUs (AMD EPYC, Intel Xeon).", "HSE06 levels in VASP, 4 runs (99 to 101 atoms): 254 to 880 s each on 16 vCPUs (AMD EPYC).", "r²SCAN optical spectrum in VASP, 4 runs (99 to 101 atoms): 1,211 to 1,978 s each on 16 vCPUs (AMD EPYC, Intel Xeon)."]}